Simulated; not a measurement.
{"formula": "La4N2Se3", "space_group": "C2/c", "property": "point defect", "of": {"defect": "F on Se's site", "site": ["Se", "4e", 0, 0.4031, 0.25]}, "method": {"name": "HSE06 supercell at one k-point, with the atoms held where r²SCAN+rVV10 left them after a search in PBEsol, and corrected for its size", "program": "VASP 6.6.1, with our DFT code for the band gap and the permittivities, and pydefect 0.10.1 for the correction"}, "notes": ["Charges from +1 to −1 were calculated, in a supercell of 54 atoms whose images lie 10.3 Å apart. There, at one mean-value k-point, away from Γ, VASP relaxed twelve defect structures with PBEsol, and then, with r²SCAN+rVV10, the best at each charge that the defect held. A relaxation stops, often at its first step in the second functional, once it is predicted to gain under 4 meV more in the first or 8 meV in the second, and that gain is counted. One that runs out of steps may have up to 50 meV left. The size correction (after Kumagai and Oba) uses a static permittivity of 15 to 23 by axis. Of two sites it is on the one that is lowest at a charge of +1, by 0.11 eV in PBEsol. Its other charges were started only there, and on another site its levels may differ.", "Only the nearest neighbours are listed, so longer bonds may be left out.", "A shallow level's depth isn't the hybrid's own, since the model takes its mass and permittivity from the study in r²SCAN.", "The remaining notes are on the crystal's structure and ground state.", "The gap in r²SCAN+rVV10 is typically 20 to 30% too narrow, by our tests."], "caution": "Some of these results are doubtful; see the notes after them.", "values": {"host_band_gap_eV": 2.39, "stable_charges": [1, 0], "transition_levels": [{"charges": "+1/0", "above_valence_band_eV": 2.35, "below_conduction_band_eV": 0.04, "kind": "shallow donor"}]}, "structure": {"cell": {"a": 13.347, "b": 10.342, "c": 6.57, "beta": 89.96}, "sites": [["La", "8f", 0.1255, 0.1816, 0.0295], ["La", "8f", 0.1647, 0.422, 0.5741], ["N", "8f", 0.2058, 0.3745, 0.9164], ["Se", "4e", 0, 0.4031, 0.25], ["Se", "8f", 0.1162, 0.1308, 0.5356]], "relaxed_in": "r²SCAN+rVV10", "starting_structure": "a calculated one from the Materials Project"}, "ground_state": {"method": "r²SCAN+rVV10", "program": "our DFT code", "energy_above_hull_meV_per_atom": 0, "magnetic_order": "none"}, "notes_on_the_results": {"notes": ["VASP then ran HSE06 on two of the defect's structures and on the perfect cell, with the atoms held. Those are the states that were stable in r²SCAN or might become so, and the hybrid hasn't tested any other charge. The valence-band top is the perfect cell's highest level, moved by r²SCAN's step from its k-point to the true top, and the gap of 2.4 eV is HSE06's by our DFT code.", "As the Fermi level rises through the gap, the defect's charge goes from +1 to 0. (+1/0) is shallow: no deeper state of its electron was found, and a hydrogen-like model with a calculated band mass of 0.98 free-electron masses binds it by roughly 0.037 eV. No negative state was found to be stable in the gap.", "Counting from the valence-band top, the study from r²SCAN+rVV10's energies, in the same gap, has (+1/0) shallow, about 0.037 eV from the conduction-band bottom by a hydrogen-like model.", "At a charge of +1, it has 4 La at 2.54 to 3.15 Å and 2 N at 3.53 Å, where Se had 6 La at 3.07 to 3.19 Å, 2 N at 3.53 Å and 2 Se at 3.72 Å (of which 2 La are now 3.87 Å away and 2 Se are now 4.05 to 4.15 Å away), and lies 0.7 Å off the site.", "In HSE06 some of the charge is in a band at a charge of 0, so that state is left out.", "Much of the conduction-band bottom lies on La, whose 4f levels r²SCAN+rVV10 misplaces, so the defect's levels are less sure than usual. At a charge of −1 the extra electrons spread widely from each of the search's usual starting structures that settled in PBEsol, whose conduction band lies too low. So four distorted starting structures were relaxed again at a k-point where that band lies 0.14 eV higher. None gave a settled structure with those electrons localised in the gap. A DX centre isn't ruled out.", "These further numbers aren't settled. A state at a charge of 0 isn't counted, since some of the charge is in a band. If it is counted, then by HSE06's own states, at +1 and 0, (+1/0) lies 0.14 eV inside the conduction band. The energy of so spread an electron depends on the cell. At its one k-point, the perfect crystal's lowest empty level lies 0.34 eV above the conduction-band bottom, and the electron gains up to 0.10 eV by exchange with itself.", "Another form of this crystal is 2 meV per atom lower, so this one may be unstable to a distortion that this supercell can't hold."], "on_the_method": {"known_error": "Twenty donors' levels were 0.13 eV from measured ones on average, but the eight deeper than 0.1 eV were 0.3 off and the worst 1.2."}}, "run_times": {"this_property": ["Our DFT code, r²SCAN single point (18 atoms, 24 k-points): 17 s on 4 vCPUs (AMD EPYC).", "Our DFT code, r²SCAN single point (18 atoms, 90 k-points): 15 s on 16 vCPUs (AMD EPYC).", "Our DFT code, r²SCAN single point with band energies, 3 runs (18 atoms, 24 k-points): from 12 s (bands at 63 k-points) to 19 s (bands at 66 k-points) on 16 vCPUs, summing to 46 s.", "Our DFT code, r²SCAN single point with band energies (18 atoms, 24 k-points, bands at 15 k-points): 21 s on 4 vCPUs (AMD EPYC).", "Our DFT code, HSE06 single point with band energies (18 atoms, 36 k-points, bands at 5 k-points): 4.5 min on 32 vCPUs (AMD EPYC).", "Our DFT code, r²SCAN single point with band energies (18 atoms, 50 k-points, bands at 4 k-points): 31 s on 4 vCPUs (AMD EPYC).", "Our DFT code, r²SCAN DFPT Γ-point phonons, permittivity and Born charges with their ground state (18 atoms, 32 k-points, further k-points of its own for the field's response): 83 s on 16 vCPUs (AMD EPYC).", "pydefect, finite-size charge corrections, 11 runs: 2 to 3 s each on 4 vCPUs (AMD EPYC), summing to 24 s.", "Its runs, timed or not, include those on the perfect crystal, and the semilocal search for the defect's structures."]}}